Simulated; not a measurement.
{"formula": "BiHg4Se2Cl5", "space_group": "P2_1/c", "property": "refractive index and optical absorption", "method": {"name": "r²SCAN with spin–orbit coupling, by independent particles, with the shift that would give HSE06's gap without the coupling, and without excitons, local fields or phonons", "program": "dft", "known_error": "In our tests it missed 15 measured gaps of compounds of Tl, Pb or Bi by 0.4 eV on average, mostly too low, and eight refractive indices were 4% too high."}, "notes": ["Each transition is smeared by 0.1 eV, which limits how well an onset is placed.", "The remaining notes are on the crystal's structure and ground state.", "Without spin–orbit coupling, the gap in r²SCAN+rVV10 of a compound of Pb, Bi or Po can be far wider than the real one, as it is in PbTe and Bi₂Te₃.", "With spin–orbit coupling a gap in r²SCAN+rVV10 is usually too narrow, so it needn't be nearer the real one than the gap without."], "caution": "The crystal's structure or ground state is in some doubt; see the notes after the results.", "values": {"refractive_index_at_long_wavelengths": 2.38, "electronic_permittivity": 5.64, "refractive_index_at_589_nm": 2.57, "refractive_index_at_589_nm_by_polarisation": {"along b": 2.45, "at 7° from c": 2.56, "nearly perpendicular to the bc plane": 2.7}, "birefringence_at_long_wavelengths": 0.183, "birefringence_at_589_nm": 0.242, "abbe_number": null, "onset_of_direct_absorption_at_1_per_μm_eV": 2.76, "onset_above_band_gap_eV": 0.12, "onset_of_direct_absorption_at_10_per_μm_eV": 3.38, "direct_absorption_at_589_nm_per_μm": 0, "efficiency_of_an_ideal_solar_cell_0.5_μm_thick_by_direct_absorption_percent": 7.9}, "structure": {"cell": {"a": 9.501, "b": 10.286, "c": 16.526, "beta": 121.13}, "sites": [["Bi", "4e", 0.0163, -0.0001, 0.2621], ["Hg", "4e", 0.1414, 0.2493, 0.5471], ["Hg", "4e", 0.1753, 0.7508, 0.0517], ["Hg", "4e", 0.4742, 0.2378, 0.4866], ["Hg", "4e", 0.4908, 0.0083, 0.1475], ["Se", "4e", 0.458, 0.2514, 0.132], ["Se", "4e", 0.4924, 0.7364, 0.6525], ["Cl", "4e", 0.073, 0.2495, 0.3075], ["Cl", "4e", 0.1933, 0.5021, 0.1689], ["Cl", "4e", 0.2088, 0.006, 0.1893], ["Cl", "4e", 0.2431, 0.5485, 0.4133], ["Cl", "4e", 0.2678, 0.529, 0.9435]], "relaxed_in": "r²SCAN+rVV10", "starting_structure": "a calculated one from the Materials Project"}, "ground_state": {"method": "r²SCAN+rVV10", "program": "dft", "energy_above_hull_meV_per_atom": 0, "magnetic_order": "none"}, "notes_on_the_results": {"notes": ["Every transition is moved up by 0.42 eV, which without the coupling would make the least direct gap 3.14 eV, as in HSE06. The coupling narrows r²SCAN's least direct gap by 0.50 eV, to 2.22 eV, which the shift makes 2.64 eV. It narrows r²SCAN's band gap by 0.42 eV, and the same change turns the 3.06 eV in HSE06 into 2.64 eV.", "The polarisations' onsets lie close together: their spread, from where one reaches 1 per μm to where all do, is 0.08 eV.", "Up to 10 eV, the mean ε₂, smoothed by 0.1 eV, has a peak of 10 at 4.2 eV.", "The mean index rises by 0.2049 from 656 to 486 nm, for an Abbe number of 7.7, which doesn't count, since the crystal absorbs at or near those wavelengths.", "Sunlight (AM1.5G) offers 4.6 mA/cm² above the band gap of 2.64 eV, of which a film 500 nm thick on a mirror, with no reflection at its front, absorbs 3.7. With only the radiative loss of a perfect absorber with that gap, a film's efficiency would be 7.9%.", "Without the coupling, by the same functional and shift, absorption would reach 1 per μm at 3.22 eV, which is 0.16 eV above its band gap of 3.06 eV; the spread between polarisations would be 0.27 eV; the index at 589 nm would be 2.51; the Abbe number would be 10.1; a film's efficiency would be 2.6%.", "HSE06's own gap with the coupling is 2.52 eV, where this spectrum takes 2.64.", "The remaining notes are on the crystal's structure and ground state.", "The ground state's band edges weren't searched for again with spin–orbit coupling, so its gap with that may be too wide."]}, "run_times": {"this_property": ["r²SCAN single point, 2 runs (48 atoms): 11 s (8 k-points) and 23 s (36 k-points) on 16 vCPUs (AMD EPYC).", "r²SCAN single point with band energies, 2 runs (48 atoms, 8 k-points): 25 s (bands at 22 k-points) and 36 s (bands at 29 k-points) on 16 vCPUs (AMD EPYC).", "HSE06 single point with band energies (48 atoms, 4 k-points, bands at 6 k-points): 2.0 min on 32 vCPUs (Intel Xeon).", "r²SCAN+SOC single point with band energies (48 atoms, 8 k-points, with a search for the band edges over many further k-points): 74 s on 16 vCPUs (AMD EPYC).", "r²SCAN+SOC single point with independent-particle optics (48 atoms, 8 k-points, 64-point k-mesh for the optics, 1,134 bands): 16 min on 16 vCPUs (AMD EPYC).", "r²SCAN single point with independent-particle optics, 2 runs (48 atoms, 567 bands): 1.9 min (12 k-points, k·p interpolation between the k-points) and 2.0 min (8 k-points, 64-point k-mesh for the optics) on 16 vCPUs.", "Together these used 7.3 vCPU-hours."]}}